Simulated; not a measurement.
{"formula": "YPd2Au8", "space_group": "C2/m", "property": "optical response and colour of a metal", "method": {"name": "r²SCAN", "program": "dft", "known_error": "In our tests on 21 metals, its reflectance near 633 nm missed the measured one by 4 percentage points in the median, but by 19 to 28 in copper, TiN and AuAl₂, and in an earlier test by 38 in VN."}, "notes": ["The spectrum is that of independent particles, without local fields or spin–orbit coupling. The free electrons' damping isn't calculated, but taken as 0.1 eV. The transitions between bands are smeared by 0.1 eV, and their lifetimes, which would smooth peaks and dips, are left out.", "A reflectance is a flat surface's at normal incidence, and the colour is that of its mirror reflection in daylight. They and ε are means over polarisations. The film is free-standing and has that mean ε, and the sunlight is AM1.5G. The sphere is far smaller than the wavelength, and a value for a range is a mean over photon energy.", "r²SCAN puts the filled d bands of Au too high, so any transitions from them begin too low, in a true metal by some tenths of an eV.", "The lowest plasmon is taken as the first energy at which ε₁ rises through zero with an ε₂ under 2, or under 5 if that zero is sharp."], "values": {"unscreened_plasma_energy_of_free_electrons_eV": 4.54, "least_unscreened_plasma_energy_over_polarisations_eV": 4.24, "polarisation_of_plasmon_and_onset": "in the direction in which the crystal conducts best", "lowest_plasmon_eV": null, "interband_onset_eV": null, "reflectance_percent": {"450 nm": 49, "550 nm": 55, "633 nm": 60, "650 nm": 60}, "permittivity_at_633_nm": {"ε1": -6.4, "ε2": 18}, "interband_ε2": {"0.5 eV": 91, "0.75 eV": 52, "1 eV": 32, "1.25 eV": 27, "1.5 eV": 23, "2 eV": 17, "3 eV": 11, "5 eV": 6.3}, "plasmonic_quality_−ε1/ε2_at_633_nm": 0.36, "colour_CIELAB": {"L*": 79, "a*": 2, "b*": 6, "C*": 6}, "sunlight_absorbed_by_an_opaque_piece_percent": 38, "daylight_through_a_10_nm_film_percent": 29, "width_of_hyperbolic_range_eV": 0.0, "absorption_of_a_small_sphere_in_water_um2_per_um3": {"400 to 700 nm": 19, "700 to 1350 nm": 5.4}, "mean_interband_ε2_from_800_to_2500_nm": 41}, "structure": {"cell": {"a": 15.092, "b": 4.106, "c": 6.518, "beta": 104.46}, "sites": [["Y", "2a", 0, 0, 0], ["Pd", "4i", 0.2744, 0, 0.3667], ["Au", "4i", 0.0973, 0, 0.4559], ["Au", "4i", 0.1845, 0, 0.9137], ["Au", "4i", 0.3586, 0, 0.8076], ["Au", "4i", 0.45, 0, 0.2805]], "relaxed_in": "r²SCAN", "starting_structure": "a calculated one from the Alexandria database"}, "ground_state": {"method": "r²SCAN", "program": "dft", "energy_above_hull_meV_per_atom": 29, "magnetic_order": "none"}, "notes_on_the_results": {"notes": ["The free electrons' plasma energy is 4.54 eV (4.7 along b, 4.6 at 10° from c and 4.2 at 25° from a). The plasmon is given for light polarised in the direction in which the crystal conducts best. That polarisation's ε₁ first rises through zero at 8.39 eV, but with an ε₂ of 3.2 that is too damped to count as a plasmon. With such a loss a zero counts only if its width is under a fifth of its energy, and this one's width is more than that energy. That polarisation has no plasmon up to 24 eV.", "For light polarised in the direction in which the crystal conducts best, the ε₂ of the transitions between bands is already over 1 at 0.3 eV, the lowest energy that is looked at, so no onset is given.", "At 633 nm, depending on the polarisation, the reflectance runs from 56 to 65%, a contrast of 9 points.", "The absorption of a small sphere of it in water has no strong, clear peak between 0.5 and 5 eV, but rises to 72 μm² per μm³ by 5 eV. The sphere's plasmon needs ε₁ near −3.5 and a small ε₂.", "From 3.34 eV to 3.42 eV, ε₁ is negative for one polarisation and positive for another. But to count as hyperbolic it has to be larger in size than ε₂ in both, and no such range is 0.05 eV wide. Within that stretch it comes nearest at 3.40 eV, where ε is −1.9 + 10i at 44° from a and 0.06 + 12i at 30° from c."]}, "run_times": {"this_property": ["r²SCAN single point with independent-particle optics (11 atoms, 336 k-points, 174 bands, k·p interpolation between the k-points): 56 s on 16 vCPUs (AMD EPYC)."]}}